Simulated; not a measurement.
{"what": "The passage of one Au atom through monolayer h-BN with a single B vacancy, at 6% biaxial tension.", "series": ["Metals through monolayer h-BN with a single B vacancy, at 6% biaxial tension (the metal changes)", "Au through monolayer h-BN with a single B vacancy, under biaxial tension (the strain changes)"], "method": "Plane-wave PAW DFT in our DFT code, with a smooth cutoff about 510 eV, Gaussian smearing of 0.01 eV, a dipole correction and a search for lower electronic states at each minimum and top. Structures, and every value that names no other method, are from r²SCAN+rVV10 on Γ alone, at its own lattice constant. The values of HSE06+rVV10, rev-vdW-DF2, RPBE are single points at those structures, and not their own minima or saddles. HSE06's rVV10 has our DFT code's own fitted damping. RPBE has no dispersion. The periodic cell is neutral, with one guest, and the sheet free-standing, with no substrate, metal film or field. Energies are static, with no zero-point or thermal terms, and with collinear spin and no spin–orbit coupling.", "search": "The learned potential PET-MAD-S 1.6 proposed the structures: it dropped the atom on up to ten spots of each face (or of one, where they're alike) and put it at 16 random places in the sheet, all within 2.3 Å of the defect's middle, and relaxed 1 way through, of which 1 had its minima relaxed in DFT. The minima and tops given here were then relaxed in r²SCAN+rVV10, with every atom free and the cell fixed, the tops by a climbing elastic band. The atom was also dropped into the widest channel in r²SCAN+rVV10 itself. The path is the lowest over all those hops, which may be joined through copies by symmetry. Hops that looked far lower than the highest weren't climbed. No path was tried on which the atom stays behind in place of one of the sheet's, so a lower route may exist.", "lab_check": "The barriers are unchecked, as we found no measured one for a metal's passage through a known opening. Against related measurements, mostly on supported sheets or bulk crystals, r²SCAN+rVV10 missed two of our marks. Taking a top under the free atom's energy plus 0.3 eV as passable, it gave 4 of 5 reported outcomes (3 of them inferred with DFT's help), but not the only one that was blocked, Au at bilayer silica. For K on graphene it gave a binding 46% (0.46 eV) stronger, and a height just over 7% lower, than those on graphite, against marks of 25% and 7%. It met our marks on 6 bond lengths in graphene's holes (1.2% off on average; 4 are EXAFS fits of N-doped carbon powders) and on adatoms' sites and magnetism (5 of 6 right, but not Co's site).", "known_errors": "The search can miss a lower path or minimum. A second one, with other random starts and twice the effort, moved 5 of 58 random cases' barriers by over 0.1 eV: one down by 0.4 eV (53%), and four up by 8 to 14%. Another learned potential led DFT to a barrier over 0.1 eV lower in 2 of 27 (by 4 to 5%), and to such a deeper minimum in 1 of 28 (by 7% of its binding). Cells about twice as large moved 10 barriers by 0.05 eV on average (1.5% of their mean, but 45% of the smallest), and their binding energies by up to 7%, though the cases that depend most on the k-mesh weren't among them. In 4 cases VASP, on the same structures, differed by up to 0.02 eV in the barrier (at most 8%) and up to 0.13 eV in the binding energy (29% of that one).", "definitions": "A minimum counts if the guest has pulled none of the sheet's atoms from its place and lies within 3.1 Å of the defect's axis, or else only where no other was found. A landing is the lowest such one that an atom dropped from that side relaxed into, which can lie within the sheet, or at which the proposed paths stopped at over 0.5 Å from the middle on that side, if the way from there has the same top. A barrier is the path's top over that landing, so it leaves out the energy to get away again afterwards. The binding energy is the free atom's and the empty sheet's, less that of the deepest minimum that counts, which needn't lie on the path. A height is over the sheet's middle plane, as that lies about the atom. The solid metal is fcc Au.", "empty_sheet": {"cell": "N36B35", "unstrained_lattice_constant_A": 2.499, "faces_are_alike": true, "widest_straight_channel_radius_to_the_nuclei_A": 1.88, "buckling_A": 0.0, "cell_moment_muB": {"r²SCAN+rVV10": 1.0, "HSE06+rVV10": 1.0, "rev-vdW-DF2": 1.0, "RPBE": 1.0}, "highest_filled_and_lowest_empty_level_from_the_upper_vacuum_eV": {"r²SCAN+rVV10": [-6.23, -4.73], "HSE06+rVV10": [-6.78, -4.36]}, "about": "This is the lowest form that was found from starts near the plain cut. One whose atoms have hopped to other sites could be lower.", "largest_move_as_the_opening_relaxed_A": 0.36}, "free_atom_moment_muB": {"r²SCAN+rVV10": 1.0, "HSE06+rVV10": 1.0, "rev-vdW-DF2": 1.0, "RPBE": 1.0}, "outcome": "In r²SCAN+rVV10 the cell's moment is 2 μB at the upper landing and 0 at the top, so the barrier assumes that the spin changes freely on the way. In r²SCAN+rVV10 the opening holds the atom 3.9 eV more tightly than the perfect sheet does, so getting away costs more than passing.", "energies": {"barrier_from_above_eV": {"r²SCAN+rVV10": 0.43, "HSE06+rVV10": 0.41, "rev-vdW-DF2": 0.35, "RPBE": 0.44}, "binding_energy_eV": {"r²SCAN+rVV10": 4.55, "HSE06+rVV10": 4.42, "rev-vdW-DF2": 4.52, "RPBE": 3.42}, "top_over_the_free_atom_eV": {"r²SCAN+rVV10": -4.12, "HSE06+rVV10": -4.02, "rev-vdW-DF2": -4.17, "RPBE": -2.97}, "deepest_minimum_over_the_solid_metal_eV": {"r²SCAN+rVV10": -0.74}, "top_over_the_solid_metal_eV": {"r²SCAN+rVV10": -0.31}, "deepest_minimum_over_an_adatom_on_the_perfect_sheet_eV": {"r²SCAN+rVV10": -3.88, "HSE06+rVV10": -4.0, "rev-vdW-DF2": -4.04, "RPBE": -3.51}, "top_over_an_adatom_on_the_perfect_sheet_eV": {"r²SCAN+rVV10": -3.45, "HSE06+rVV10": -3.59, "rev-vdW-DF2": -3.7, "RPBE": -3.07}}, "agreement": {"barrier_from_above": "The 4 functionals span 0.09 eV (21% of r²SCAN+rVV10's value), and agree on the sign.", "binding_energy": "The 4 functionals span 1.13 eV (25% of r²SCAN+rVV10's value), and agree on the sign.", "top_over_the_free_atom": "The 4 functionals span 1.20 eV (29% of r²SCAN+rVV10's value), and agree on the sign."}, "rates": {"about": "log₁₀ of the passages a second of an atom at the upper landing, by Arrhenius's law with an assumed, and not calculated, attempt frequency of 10¹³ per second. It leaves out getting away on the far side, and the atom's leaving by easier ways.", "at_100_C": {"r²SCAN+rVV10": 7.2, "HSE06+rVV10": 7.5, "rev-vdW-DF2": 8.3, "RPBE": 7.1, "spread_in_decades": 1.2}, "at_400_C": {"r²SCAN+rVV10": 9.8, "HSE06+rVV10": 9.9, "rev-vdW-DF2": 10.4, "RPBE": 9.7, "spread_in_decades": 0.7}}, "landing_from_above": {"height_A": 0.81, "nearest_neighbours_A": {"N": [2.02, 2.02, 2.02]}, "guest_hirshfeld_moment_muB": 0.78, "guest_bader_charge_e": 0.74, "largest_move_of_a_sheet_atom_A": 0.14, "cell_moment_muB": {"r²SCAN+rVV10": 2.0, "HSE06+rVV10": 2.0, "rev-vdW-DF2": 2.0, "RPBE": 2.0}, "highest_filled_and_lowest_empty_level_from_the_upper_vacuum_eV": {"r²SCAN+rVV10": [-5.72, -4.31], "HSE06+rVV10": [-6.43, -4.05]}}, "top_of_the_path": {"height_A": -0.49, "nearest_neighbours_A": {"N": [1.96, 1.96, 1.99]}, "guest_hirshfeld_moment_muB": 0.0, "guest_bader_charge_e": 0.79, "largest_move_of_a_sheet_atom_A": 0.21, "cell_moment_muB": {"r²SCAN+rVV10": 0.0, "HSE06+rVV10": 0.0, "rev-vdW-DF2": 0.0, "RPBE": 0.0}, "highest_filled_and_lowest_empty_level_from_the_upper_vacuum_eV": {"r²SCAN+rVV10": [-5.51, -4.76], "HSE06+rVV10": [-6.22, -4.53]}, "energy_of_bending_the_sheet_alone_eV": 0.53}, "path": {"about": "From above to below, in r²SCAN+rVV10. Energies count from the landing from above, and the images' include the smearing's entropy.", "steps": [{"minimum_eV": 0.0, "height_A": 0.81, "nearest_neighbours_A": {"N": [2.02, 2.02, 2.02]}}, {"hop": "climbed", "top_eV": 0.43, "images_height_A": [0.81, 0.36, -0.04, -0.49, -0.81], "images_eV": [0.0, 0.33, 0.23, 0.43, 0.0], "images_cell_moment_muB": [2.0, 0.0, 0.0, 0.0, 2.0], "its_dips_relaxed": [{"minimum_eV": 0.23, "height_A": 0.01, "nearest_neighbours_A": {"N": [1.91, 1.91, 2.0]}}]}, {"minimum_eV": 0.0, "height_A": -0.81, "nearest_neighbours_A": {"N": [2.02, 2.02, 2.02]}}], "crosses_this_far_from_the_axis_A": 0.3}, "structures": {"about": "Cartesian positions in Å, from r²SCAN+rVV10, of the guest and of 24 of the sheet's atoms about its way.", "cell": [[15.896, 0.0, 0.0], [-7.948, 13.767, 0.0], [0.0, 0.0, 14.0]], "empty": ["N 1.64 -0.95 0.00", "B -1.37 2.37 0.00", "N -0.01 1.89 0.00", "N -1.35 3.90 0.00", "B 1.37 -2.38 0.00", "N 2.70 -3.12 0.00", "B 2.74 0.00 0.00", "N 4.05 -0.78 0.00", "B 1.37 2.37 0.00", "N 2.67 1.54 0.00", "B 0.00 4.64 0.00", "N 1.35 3.89 0.00", "B 4.01 -2.32 0.00", "B 3.99 2.30 0.00", "N -4.04 -0.78 0.00", "B -4.01 -2.32 0.00", "N -2.70 -3.11 0.00", "B -2.73 0.00 0.00", "N -1.63 -0.94 0.00", "B -3.99 2.31 0.00", "N -2.67 1.54 0.00", "B 0.00 -4.61 0.00", "B -1.36 -2.37 0.00", "N 0.00 -3.09 0.00"], "landing_from_above": ["Au 0.00 0.00 0.87", "N 1.63 -0.94 0.13", "B -1.36 2.41 0.04", "N 0.00 1.88 0.13", "N -1.36 3.91 -0.01", "B 1.41 -2.39 0.04", "N 2.71 -3.13 -0.02", "B 2.77 -0.03 0.03", "N 4.07 -0.78 -0.02", "B 1.36 2.41 0.04", "N 2.68 1.54 0.02", "B 0.00 4.65 -0.01", "N 1.36 3.91 -0.01", "B 4.03 -2.32 -0.02", "B 3.99 2.30 0.00", "N -4.07 -0.78 -0.01", "B -4.03 -2.32 -0.01", "N -2.71 -3.13 -0.01", "B -2.77 -0.03 0.05", "N -1.63 -0.94 0.14", "B -3.99 2.30 0.01", "N -2.68 1.54 0.03", "B 0.00 -4.61 0.00", "B -1.41 -2.39 0.04", "N 0.00 -3.09 0.03"], "top_of_the_path": ["Au 0.11 0.06 -0.55", "N 1.67 -1.06 -0.17", "B -1.41 2.49 -0.05", "N -0.09 1.98 -0.16", "N -1.39 3.97 0.02", "B 1.45 -2.47 -0.05", "N 2.75 -3.19 0.02", "B 2.77 -0.10 -0.05", "N 4.08 -0.81 0.01", "B 1.30 2.45 -0.05", "N 2.63 1.52 -0.05", "B -0.02 4.68 0.02", "N 1.33 3.94 0.01", "B 4.04 -2.36 0.02", "B 3.96 2.29 -0.02", "N -4.04 -0.77 0.00", "B -4.00 -2.31 0.01", "N -2.68 -3.11 0.00", "B -2.74 0.01 -0.03", "N -1.56 -0.90 -0.08", "B -4.01 2.32 0.00", "N -2.69 1.58 -0.03", "B 0.01 -4.63 0.00", "B -1.36 -2.38 -0.03", "N 0.02 -3.12 -0.03"]}, "run_times": ["relaxation with r²SCAN+rVV10 in our DFT code (2 atoms): 4 s on 8 vCPUs (AMD EPYC).", "starting structures, relaxed by the learned potential PET-MAD-S 1.6 (71 atoms): 71 s on 4 vCPUs (AMD EPYC).", "r²SCAN+rVV10 relaxations in our DFT code, with searches for lower electronic states, 18 runs (71 to 72 atoms): 85 to 427 s each on 16 vCPUs (AMD EPYC, Intel Xeon).", "a search for resting places and paths, by the learned potential PET-MAD-S 1.6 (72 atoms): 157 s on 8 vCPUs (AMD EPYC).", "r²SCAN+rVV10 climbing elastic band in our DFT code, with a search for lower electronic states at its top (72 atoms): 2,053 s on 16 vCPUs (Intel Xeon).", "single points in our DFT code, with searches for lower electronic states, by r²SCAN+rVV10, rev-vdW-DF2, RPBE, 4 runs (1 to 72 atoms): 49 to 349 s each on 16 vCPUs (AMD EPYC, Intel Xeon).", "HSE06+rVV10 single point in our DFT code, started from r²SCAN+rVV10's, with searches for lower electronic states, 2 runs (72 atoms): 23 to 29 s each on one H100.", "single points in our DFT code, with searches for lower electronic states, by r²SCAN+rVV10 (71 atoms): 102 s on 16 vCPUs (Intel Xeon).", "HSE06+rVV10 single point in our DFT code, started from r²SCAN+rVV10's, with searches for lower electronic states, 2 runs (1 to 71 atoms): 19 to 25 s each on one H200.", "r²SCAN+rVV10 relaxation of the solid metal in our DFT code (1 atoms): 14 s on 8 vCPUs (AMD EPYC)."]}